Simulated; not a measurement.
{"subject": "Segregation of H as an interstitial to the coincidence interface of C54 TiSi2(001) with two sheets of graphene", "series": ["Guests as interstitials at the coincidence interface of C54 TiSi2(001) with two sheets of graphene, in which the guest changes", "H as an interstitial at the interfaces of TiSi2 (C54), in which the other material or the faces that meet changes"], "method": "Plane-wave PAW r²SCAN+rVV10, at a cutoff of 510 eV, with no spin–orbit coupling, zero-point energy or entropy. The periodic cell has 111 sites and one guest for every 0.59 nm² of the interface, 8.2 Å from its images. Its size is fixed, and its second interface, whose atoms are held, is 16.0 Å away across the TiSi2. The learned potential PET-MAD proposed forms at the interface from 66 starts. r²SCAN+rVV10 relaxed 7 of those forms, mostly the likeliest to be lowest. The perfect crystal, in a cell of 96 sites, was searched likewise. Throughout, the perfect crystal included, the guest is an added atom. It may prefer another sort of site, which isn't compared here. A guest beside a vacancy wasn't tried, and a large one may lie lower there. Nor was it tried on the sites of the C or inside that, where it may lie lower. Relaxations ran to 0.015 eV/Å, looser than the program's default, on 6 k-points with a Gaussian smearing of 0.25 eV. Each energy is a single point on 41 k-points, at a smearing of 0.15 eV, with a search for lower electronic states, extrapolated to no smearing. In those the program solves a few k-points and interpolates to the rest, which isn't its default, and the search's trials take a coarser mesh. The other cells' meshes are about as dense. The other methods are such single points on r²SCAN+rVV10's lowest structures, scaled to their own volume of TiSi2: rev-vdW-DF2 (480 eV, lengths × 1.0059) and RPBE+D4 (480 eV, lengths × 0.9936). Neighbours are an element's atoms up to 1.25 times as far as its nearest. A segregation energy is a form's energy less that of the guest's lowest form in the perfect crystal, so a negative one means that the interface binds it. Whether the guest would dissolve or precipitate isn't tested.", "known_errors": "In our tests on 6 cases at interfaces, twice the area moved the lowest segregation energy by 0.04 eV on average (8% of the mean size, and at most 0.11 eV), and the change in the work of separation by 0.07 eV on average (8% of the mean size, and at most 0.18 eV). Harder searches on other potentials found a form over 0.05 eV lower, in the bulk or at the interface, in none of 20 random cases, and on the faces in 4 of 20. None of those tests had a compound wire or SiO2. An added guest in a conducting compound has many forms. ", "lab_check": "Too few measurements could be compared to pass or fail our segregation energies at interfaces. Against the only one, a loosely measured enthalpy at Al's interface with Al₂O₃, r²SCAN bound the guest too weakly, by 57% of the measured size.", "clean_interface": {"method": "r²SCAN+rVV10", "surface_cells_of_wire_and_partner": [1, 4], "angle_between_their_shortest_lattice_vectors_deg": 0.1, "wire_strain_percent": 0, "partner_principal_strains_percent": [-2.8, -3.4], "wire_thickness_A": 16.0, "partner_thickness_A": 6.6, "wire_atoms_in_a_full_layer": 9, "wire_atoms_added_at_the_interface": 0, "wires_outer_layers": [{"atoms": 1, "spacing_from_the_partners_first_layer_A": 2.15}, {"atoms": 8, "spacing_from_the_partners_first_layer_A": 3.26}], "pairs_across_the_interface": {"Si-C": {"shortest_A": 3.19}, "Ti-C": {"shortest_A": 2.44, "within_2.83_A": {"pairs_per_nm2": 10.2, "mean_A": 2.48}}}, "parted_face": "The faces keep the interface's own arrangement or number of atoms, so they aren't both perfect.", "work_of_adhesion_against_a_perfect_face_J_m2": 0.44, "work_of_parting_one_layer_within_the_wire_J_m2": 3.76, "found_by": "learned potentials' searches over translations and the number of the wire's formula units, with the lowest forms relaxed in r²SCAN+rVV10. The orientation and termination were chosen, and the interface was kept sharp.", "antisites": "The clean interface already has Si on a site of the crystal's Ti (2.0 Å from the plane). Sites here are named by their atoms in the clean cell. So a guest or vacancy in such an atom's place is really on the other sublattice, and its binding includes that antisite's removal, while the other element in its place restores the crystal's order."}, "in_the_perfect_crystal": [{"form": "interstitial", "r²SCAN+rVV10": {"nearest_site_of_the_clean_cell_A": 1.62, "guest_to_neighbours_A": {"Si": [1.79, 1.81], "Ti": [1.82, 1.85]}, "guest_Voronoi_volume_A3": 8.0, "largest_move_of_the_host_A": 0.18, "guest_Bader_charge_e": -0.68, "guest_Hirshfeld_moment_muB": 0.0}, "rev-vdW-DF2": {"guest_Hirshfeld_moment_muB": 0.0}, "RPBE+D4": {"guest_Hirshfeld_moment_muB": 0.0}}], "at_the_interface": [{"form": "interstitial, 0.8 Å from the plane", "such_places_per_nm2": 1.7, "r²SCAN+rVV10": {"nearest_site_of_the_clean_cell_A": 1.36, "guest_to_neighbours_A": {"Si": [1.56], "Ti": [2.01]}, "guest_Voronoi_volume_A3": 14.2, "largest_move_of_the_host_A": 0.21, "guest_Bader_charge_e": -0.7, "guest_Hirshfeld_moment_muB": 0.0, "segregation_energy_eV": -0.75}, "rev-vdW-DF2": {"guest_Hirshfeld_moment_muB": 0.0}, "RPBE+D4": {"guest_Hirshfeld_moment_muB": 0.0}}, {"form": "interstitial, 0.6 Å from the plane", "such_places_per_nm2": 1.7, "r²SCAN+rVV10": {"nearest_site_of_the_clean_cell_A": 1.68, "guest_to_neighbours_A": {"Si": [1.6], "Ti": [1.96]}, "guest_Voronoi_volume_A3": 13.4, "largest_move_of_the_host_A": 0.26, "guest_Bader_charge_e": -0.68, "guest_Hirshfeld_moment_muB": 0.0, "segregation_energy_eV": -0.49}}, {"form": "interstitial, 0.6 Å from the plane", "such_places_per_nm2": 1.7, "r²SCAN+rVV10": {"nearest_site_of_the_clean_cell_A": 1.51, "guest_to_neighbours_A": {"Si": [1.6], "Ti": [1.85]}, "guest_Voronoi_volume_A3": 11.4, "largest_move_of_the_host_A": 0.18, "guest_Bader_charge_e": -0.69, "guest_Hirshfeld_moment_muB": 0.0, "segregation_energy_eV": -0.43}}, {"form": "interstitial, 0.6 Å from the plane", "such_places_per_nm2": 1.7, "r²SCAN+rVV10": {"nearest_site_of_the_clean_cell_A": 1.75, "guest_to_neighbours_A": {"Ti": [1.81, 1.85], "Si": [1.85], "C": [2.44, 2.45, 2.7, 2.72, 2.93, 2.96]}, "guest_Voronoi_volume_A3": 11.2, "largest_move_of_the_host_A": 0.26, "guest_Bader_charge_e": -0.58, "guest_Hirshfeld_moment_muB": 0.0, "segregation_energy_eV": -0.42}}, {"form": "interstitial, 1.0 Å from the plane", "such_places_per_nm2": 1.7, "r²SCAN+rVV10": {"nearest_site_of_the_clean_cell_A": 1.6, "guest_to_neighbours_A": {"Si": [1.76, 1.79], "Ti": [1.93]}, "guest_Voronoi_volume_A3": 11.5, "largest_move_of_the_host_A": 0.18, "guest_Bader_charge_e": -0.61, "guest_Hirshfeld_moment_muB": 0.0, "segregation_energy_eV": -0.4}}, {"form": "interstitial, 0.6 Å from the plane", "such_places_per_nm2": 1.7, "r²SCAN+rVV10": {"nearest_site_of_the_clean_cell_A": 1.67, "guest_to_neighbours_A": {"Si": [1.68, 2.01], "Ti": [1.83]}, "guest_Voronoi_volume_A3": 11.0, "largest_move_of_the_host_A": 0.18, "guest_Bader_charge_e": -0.66, "guest_Hirshfeld_moment_muB": 0.0, "segregation_energy_eV": -0.39}}], "lowest_form": {"segregation_energy_eV": {"r²SCAN+rVV10": -0.75, "rev-vdW-DF2": -0.67, "RPBE+D4": -0.59}, "agreement": "The methods agree on the sign. In r²SCAN+rVV10, rev-vdW-DF2 and RPBE+D4 the interface binds the guest. They span 0.16 eV, or 21% of the largest."}, "cohesion": {"method": "The cell is parted between its two materials by 13 Å of vacuum, with a dipole correction, and relaxed. The change in the work of separation is the guest's energy on the faces less that in its lowest form at the interface (Rice and Wang's measure), so a positive one strengthens it and a negative one embrittles it. This is ideal brittle parting, with no plasticity, and it matters only as far as the guest gathers there. r²SCAN+rVV10 relaxed 6 of the potential's forms on the faces. The two materials stay joined at the cell's second interface.", "lab_check": "This sort missed its lab check, of the sign of a guest's effect on adhesion. With the guest in the lowest form that counted on either face, r²SCAN (in some cases r²SCAN+rVV10) had the right sign in 12 of 13 cases where it lowers a measured adhesion, and in 6 of 11 where it raises one (3 of 11 before we found values on oxides' faces unsound, and stopped counting them). With the guest kept on the wire's face those were 9 of 13 and 9 of 11. Most of the measurements are loose, and a bare face can be far more reactive than a real one.", "doubts": ["Some of these results are doubtful; see the notes after them."], "with_the_guest_on_the_face_of_the_wire": {"form": "added, 0.9 Å beyond the outermost plane of the face of TiSi2", "r²SCAN+rVV10": {"guest_to_neighbours_A": {"Ti": [1.88, 1.92], "Si": [2.44, 2.77]}, "largest_move_of_the_host_A": 0.27, "guest_Bader_charge_e": -0.56, "guest_Hirshfeld_moment_muB": 0.01, "change_in_work_function_eV": 0.06, "segregation_energy_eV": -0.9}, "rev-vdW-DF2": {"guest_Hirshfeld_moment_muB": 0.0}, "RPBE+D4": {"guest_Hirshfeld_moment_muB": 0.0}, "change_in_work_of_separation_eV_per_guest": {"r²SCAN+rVV10": -0.15, "rev-vdW-DF2": -0.19, "RPBE+D4": -0.32}, "at_this_coverage": {"r²SCAN+rVV10": {"J_m2": -0.04, "percent_of_the_clean_work": -7.3}}, "agreement": "The methods agree on the sign. In r²SCAN+rVV10, rev-vdW-DF2 and RPBE+D4 it lowers the work of separation of the interface. They span 0.17 eV, or 53% of the largest."}, "with_the_guest_on_the_face_of_the_other_material": {"form": "added, 1.8 Å beyond the outermost plane of the face of C", "r²SCAN+rVV10": {"guest_to_neighbours_A": {"C": [1.12]}, "largest_move_of_the_host_A": 0.73, "guest_Bader_charge_e": 0.02, "guest_Hirshfeld_moment_muB": 0.06, "change_in_work_function_eV": 0.03, "segregation_energy_eV": 0.94}, "rev-vdW-DF2": {"guest_Hirshfeld_moment_muB": 0.03}, "RPBE+D4": {"guest_Hirshfeld_moment_muB": 0.04}, "change_in_work_of_separation_eV_per_guest": {"r²SCAN+rVV10": 1.69, "rev-vdW-DF2": 1.65, "RPBE+D4": 1.51}, "at_this_coverage": {"r²SCAN+rVV10": {"J_m2": 0.46, "percent_of_the_clean_work": 82.3}}, "agreement": "The methods agree on the sign. In r²SCAN+rVV10, rev-vdW-DF2 and RPBE+D4 it raises the work of this parting, which isn't the easiest. They span 0.18 eV, or 11% of the largest."}, "notes_on_the_results": {"doubts": ["So its faces are metastable, and the value of a guest that disturbs them is unsure by up to about 0.4 eV."]}}, "structure": {"about": "The lowest form at the interface, relaxed in r²SCAN+rVV10, in Å, from the guest outwards. The interface is normal to z.", "cell": [[7.103, 4.125, 0.0], [-7.145, 4.125, 0.0], [0.772, -0.391, 22.646]], "atoms": "H 0.00 0.00 0.00; Si 1.29 0.16 -0.86; Ti -1.10 1.45 -0.86; C -0.40 -0.46 2.49; C -0.40 0.92 2.47; Si -2.26 -0.76 -1.21; C 0.80 -1.15 2.54; C -1.57 -1.15 2.33; C 0.79 1.61 2.45; Si 1.30 2.68 -0.81; C 1.98 -0.45 2.47; C 1.98 0.92 2.38; Si -1.11 0.09 -3.04; C -1.58 1.61 2.35; Si 1.22 -2.79 -1.20; Si 1.29 -1.26 -3.00; Ti 1.19 1.36 -3.03; C -2.76 -0.46 2.22; C 0.80 -2.52 2.48; C -2.77 0.92 2.26; C -1.56 -2.52 2.30; Ti 3.56 1.27 -0.82; C 0.77 2.98 2.40; Si 3.69 -1.39 -0.76; Ti -4.01 0.35 0.22; C -0.38 -3.21 2.42; C 3.17 -1.14 2.38; C -1.60 2.98 2.38; Ti -1.14 -2.75 -2.87; C 3.15 1.59 2.18; Si -1.19 2.77 -3.01; C -0.41 3.67 2.42; Si 3.58 -0.11 -2.95; C -3.95 -1.15 2.16; Ti -3.57 1.30 -2.93; C -3.97 1.61 2.32; Si -3.60 -1.48 -3.03; C 4.36 -0.46 2.32; C 4.35 0.91 2.21; Ti 0.03 -0.71 -5.11; Si -0.03 2.03 -5.16; C -5.15 -0.46 2.28; Si -2.36 0.68 -5.10; C -0.37 -0.42 5.69; Si 2.46 0.67 -5.13; C -5.16 0.92 2.37; C 0.81 0.26 5.72; C -1.56 0.26 5.63; Si 5.86 -0.18 -0.90; Si -2.35 -2.11 -5.07; C -0.36 -1.80 5.69; C 0.81 1.64 5.70; Si 2.37 -2.12 -5.11; C 2.00 -0.42 5.71; C -1.57 1.64 5.64; Si 0.06 -3.42 -5.09; C -0.38 2.33 5.69; C -2.74 -0.42 5.60; C 0.83 -2.49 5.71; C 2.01 -1.80 5.69; C -1.55 -2.49 5.64; C 1.99 2.33 5.67; C -2.74 -1.80 5.61; C 3.19 0.26 5.66; C 3.18 1.64 5.64; C -2.76 2.33 5.63; Si -5.98 -0.18 -3.04; C -3.94 0.26 5.61; C 0.84 -3.86 5.69; C 3.20 -2.49 5.63; Ti -4.72 -0.71 -5.13; Ti 4.76 -0.72 -5.13; C 4.38 -0.42 5.64; Si 0.05 0.68 -7.25; Si 0.00 -2.10 -7.24; Ti -2.35 -0.72 -7.23; C -5.12 -0.42 5.66; Ti 2.40 -0.72 -7.25; Si 2.35 2.01 -7.24; Si -2.39 2.02 -7.24; C 5.56 0.26 5.66; Ti 0.01 3.42 -7.25; Si -4.70 0.68 -7.24; Si 4.80 0.68 -7.24; C 6.75 -0.42 5.69; Ti 0.80 -1.10 9.00; Si -1.47 0.24 9.04; Si 0.66 1.69 9.05; Si 1.17 -0.03 -9.37; Si -1.69 -2.43 9.05; Si -1.12 -1.39 -9.36; Ti -1.17 1.35 -9.37; Si 3.30 0.23 9.05; Si 1.23 2.73 -9.36; Ti 1.23 -2.77 -9.36; Si 3.08 -2.44 9.05; Ti -3.95 -1.10 9.01; Si 0.94 -3.90 9.05; Si -3.57 -0.03 -9.36; Ti 3.58 1.35 -9.36; Si 3.63 -1.40 -9.36; Ti 5.55 -1.10 9.01; Si 5.92 -0.03 -9.36; Si -0.41 -0.43 11.15; Ti 1.98 0.96 11.11; Si -0.39 2.36 11.16; Si 2.01 -1.77 11.16; Ti -2.77 0.96 11.12; Ti -0.38 -3.16 11.11; Si -2.74 -1.77 11.16; Si 4.34 -0.44 11.16; Si -5.16 -0.44 11.16"}, "run_times": ["r²SCAN+rVV10 stresses of the perfect crystal, for its lattice, in the DFT code (6 atoms): 131 s on 16 vCPUs (AMD EPYC).", "relaxations with the learned potential PET-MAD, which propose the guest's sites, 4 runs (96 to 111 atoms): 173 to 407 s each on 16 vCPUs (AMD EPYC).", "r²SCAN+rVV10 relaxation, 25 runs (96 to 112 atoms): 91 to 1,562 s each on 8 vCPUs (AMD EPYC, AMD EPYC 9755, Intel Xeon).", "r²SCAN+rVV10 single point, with a search for lower electronic states, in the DFT code, 12 runs (96 to 112 atoms): 346 to 2,347 s each on 8 vCPUs (AMD EPYC, Intel Xeon).", "rev-vdW-DF2 stresses of the perfect crystal, for its lattice, in the DFT code (6 atoms): 64 s on 16 vCPUs (AMD EPYC).", "rev-vdW-DF2 single point, with a search for lower electronic states, in the DFT code, 6 runs (96 to 112 atoms): 212 to 1,583 s each on 8 vCPUs (AMD EPYC, Intel Xeon).", "RPBE+D4 stresses of the perfect crystal, for its lattice, in the DFT code (6 atoms): 67 s on 16 vCPUs (AMD EPYC).", "RPBE+D4 single point, with a search for lower electronic states, in the DFT code, 6 runs (96 to 112 atoms): 160 to 897 s each on 8 vCPUs (AMD EPYC, Intel Xeon).", "r²SCAN+rVV10 single point, with a search for lower electronic states, in the DFT code, in which at least one calculation stopped for want of memory, 2 runs (112 atoms): 1,370 to 2,950 s each on 8 vCPUs (Intel Xeon).", "r²SCAN+rVV10 single point, with a search for lower electronic states, in the DFT code, 2 runs (112 atoms): 981 to 1,139 s each on 16 vCPUs (AMD EPYC, Intel Xeon).", "rev-vdW-DF2 single point, with a search for lower electronic states, in the DFT code, 2 runs (112 atoms): 241 to 1,432 s each on 16 vCPUs (AMD EPYC, Intel Xeon).", "RPBE+D4 single point, with a search for lower electronic states, in the DFT code, 2 runs (112 atoms): 253 to 292 s each on 16 vCPUs (AMD EPYC)."]}